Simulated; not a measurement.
{"step": "Ir(CH2CHCHCH2)(Cp)* → Ir(CH2CHCCH2)(Cp)* + H*", "covered_by": "(Cp)*, 3 in the cell, or 1.6 a nm²", "abbreviations": {"Cp": "cyclopentadienyl, C5H5"}, "face": "Ir(211)", "about": "Part of a network of reactions for the thermal atomic layer deposition of Ir on itself. The slab was cut from the crystal at rev-vdW-DF2's lattice (a = 3.859 Å), and is 8.5 Å thick, with its lowest 50% of atoms held. It has (111) terraces three atoms wide, between (100) steps. In rev-vdW-DF2's tests of this slab with Cl, CO and an adatom, a finer k-mesh than the energies' moved an energy of adsorption by up to 0.008 eV (0.4%), a wider cell (where the site was the same) by 0.009 eV (0.5%), and more held layers by 0.02 eV (1.2%), where the percentages are of those energies' mean size.", "method": "Plane-wave PAW DFT in our DFT code. rev-vdW-DF2 made the structures and vibrations, from starts that learned potentials proposed, and r²SCAN+rVV10, optB88-vdW and RPBE are single points on those structures. optB88-vdW is close kin to rev-vdW-DF2, so their agreement shows little. RPBE has no dispersion, so it binds large fragments too weakly, to the slab and to each other. A star marks what is adsorbed. Energies are electronic, with no zero-point energy unless they say so. PET-MAD ran with D3 dispersion. The slab is Ir120, with its lowest 60 atoms held, in a cell of 1.82 nm² by 27.5 Å, with a dipole correction. Its k-mesh is 2×2 shifted for structures and 2×2 shifted for energies, which are extrapolated from a Gaussian smearing of 0.2 eV. Each energy had a search for lower electronic states. rev-vdW-DF2's also tested for a magnet, and the other methods have spin only where it found one. In a bond or a structure the slab's atoms are marked (s) and the layer's (l), and z is from the slab's highest atom under the layer alone. Atoms count as bonded within 1.22 times the sum of their covalent radii plus 0.1 Å, and hollows of different stacking aren't told apart. Wavenumbers are with the slab held still, so by the reduced mass the stretch of a bond to one of its atoms is too low, by up to about half where that atom is much the lighter. The layer is held still too, so the stretch of a heavy atom's bond to one of its light atoms can be several times too low. The layer's copies are spectators, and whatever the equation names is added to them. Every structure has that same count, which stay whole on the slab but are arranged anew, and its energy is taken against the layer alone, as its own search arranged it, which needn't be the lowest way. What is added can squeeze the spectators into the rest of a small cell, which can cost more than on a wide face at this coverage. Only a metal atom that is added, bare or in a complex, may bond to spectators, and not if one of its ligands is their like. Any other bond to one counts as another species, and so as another step. Whether such a layer would form, or last at a process's temperature, isn't tested here. Each reactant and product is at its lowest found, in a cell of its own with the whole layer. But Ir(CH2CHCHCH2)(Cp)* was sought by landing the free molecule, so a lower form may lie behind a barrier. A path may pass through such a form, and the values still count from the given one.", "the_layer_alone_in_rev-vdW-DF2": {"copies_by_their_bonds": {"C to 1 Ir (×5)": 3}}, "search": "The learned potential PET-MAD began 18 scans and 40 guesses with the bonds half made, tried tops in 64 further arrangements of the spectators, and refined the lowest. A further search put DFT's top on the clean face among the spectators. DFT tried only the lowest few paths, and a lower one may exist. Moves between sites, of the spectators too, are taken to be faster than the step.", "known_errors": ["Against 15 barriers of small molecules on Ru, Rh, Ir and NiAl, derived from measurements (three are those of functionals that match molecular beams, one of them RPBE), the mean absolute error was 0.41 eV (46% of the mean size) in rev-vdW-DF2, 0.50 (55%) in r²SCAN+rVV10, 0.35 (39%) in optB88-vdW and 0.16 (18%) in RPBE. On average rev-vdW-DF2 put the 7 from the gas 0.56 eV (77%) too low, the 5 splittings on the surface 0.29 eV (31%) too low and the 3 recombinations 0.28 eV (22%) too high. In rev-vdW-DF2, 29 differences between them of over 0.2 eV (0.87 on average) were 58% off, and 86% had the right sign. So rev-vdW-DF2 missed our pass mark (0.2 eV and 25%, with differences under 50% off and 85% right in sign). RPBE met it. Trends between faces are barely tested. No measured case had a halogen, a precursor or a large ligand, or was on Mo or a silicide.", "In all 26 whole reactions that were checked against tabulated enthalpies (of metal halides, carbonyls and RuO₄), all four methods put the way from the gaseous precursor to the film too far uphill, by a mean 1.6 to 1.9 eV a molecule (47% to 57% of the mean size). Their spread doesn't show this error, and how it's shared among the steps is unknown.", "That check is of clean faces. Among spectators only two values were checked, water's binding among O on Ru and CO's barrier to burning among O on Rh (with 0.44 of a layer, against the measured 0.5), and the mean absolute error was 0.18 eV (20% of the mean size) in rev-vdW-DF2, 0.33 (37%) in r²SCAN+rVV10, 0.18 (21%) in optB88-vdW and 0.27 (30%) in RPBE. These are too few for a pass.", "A lower arrangement may exist. A fragment that is no step's reactant has seldom had such a start.", "Of 161 random states and tops on covered faces, a search twice as long from another seed found one lower by over 0.1 eV for 29 (18%), by 1.12 eV at most, and only a higher one for 25. It found one for 1 of the 2 that had none.", "In 14 random cases with no spin in the narrower cells, VASP's r²SCAN+rVV10 gave the saddles' heights over their two ends within 0.008 eV of this program's on average (1.0% of their mean size), and 0.04 eV at worst."], "outcome": "The top is a saddle that was converged on DFT's forces, with a negative curvature along its mode. DFT relaxations from its two sides gave the structures before and after it. Those could stop at 0.05 eV/Å, so either may be a shelf and no true minimum.", "top_above_the_reactants_eV": {"covered": {"rev-vdW-DF2": 0.88, "r²SCAN+rVV10": 0.9, "optB88-vdW": 0.92, "RPBE": 0.67, "range": "0.25 eV, 30% of their mean size (0.04 eV without RPBE)"}, "clean": {"rev-vdW-DF2": 0.28, "r²SCAN+rVV10": 0.33, "optB88-vdW": 0.25, "RPBE": 0.28}}, "top_above_the_free_molecule_eV": {"covered": {"rev-vdW-DF2": -2.92, "r²SCAN+rVV10": -3.4, "optB88-vdW": -2.94, "RPBE": -0.81, "range": "2.59 eV, 103% of their mean size (0.48 eV without RPBE)", "signs": "agree"}, "clean": {"rev-vdW-DF2": -4.18, "r²SCAN+rVV10": -4.78, "optB88-vdW": -4.05, "RPBE": -1.56}}, "rise_of_the_top_from_the_clean_face_eV": {"rev-vdW-DF2": 1.25, "r²SCAN+rVV10": 1.38, "optB88-vdW": 1.11, "RPBE": 0.75, "range": "0.63 eV, 56% of their mean size (0.27 eV without RPBE)", "signs": "agree"}, "entrance": "PET-MAD pressed the molecule through the layer onto the slab and lifted it off in several ways, and DFT relaxed only the highest point of the lowest one or two, with the height of its centre held and springs that keep its bonds from stretching far, which can raise it. A point whose layer then moved by over 0.8 Å is passed over, so the easiest way in may be lower. It lay 4.6 Å from the slab, and at -0.26 eV against the free molecule in rev-vdW-DF2. So no clear barrier over the gas was seen, but the potential may hide one further in. The layer moved by up to 0.8 Å in that relaxation, so a point further in may lie higher.", "rates": {"about": "By transition-state theory, at kT/h over the highest in free energy of the top and the two sides, with no tunnelling, diffusion or count of equivalent paths. Where two fragments meet, a constant is per site, and is to be multiplied by both coverages. The adsorbate's atoms vibrate harmonically on a rigid slab, with imaginary modes and those under 50 cm⁻¹ raised to that, which understates the entropy of what is loosely bound. They leave out the layer's own vibrations and the entropy of its arrangements. The products apart have no energy here, so no rise to them is counted.", "°C": [200, 300, 400], "forward": {"rev-vdW-DF2_zero_point_change_to_the_top_eV": -0.09, "rev-vdW-DF2_prefactor_over_the_top_at_300_°C_per_s": "4.1e+12", "log10_rate_constant_per_s": {"rev-vdW-DF2": [4.2, 5.7, 6.7], "r²SCAN+rVV10": [3.9, 5.5, 6.6], "optB88-vdW": [3.8, 5.4, 6.5], "RPBE": [6.5, 7.6, 8.4], "range": [2.7, 2.2, 1.9], "range_without_RPBE": [0.4, 0.3, 0.2]}}, "from_the_gas": {"about": "Of an ideal gas that is trapped at every collision, and then either leaves or takes this step, on 15 sites a nm². It assumes a free way to where the path begins, which may be a ready hole in the layer, so the real chance may be orders of magnitude lower.", "collisions_per_site_and_s_at_10_Pa": [4600.0, 4200.0, 3800.0], "log10_chance_per_collision_if_the_way_in_is_free": {"rev-vdW-DF2": [0.0, 0.0, 0.0], "r²SCAN+rVV10": [0.0, 0.0, 0.0], "optB88-vdW": [0.0, 0.0, 0.0], "RPBE": [0.0, 0.0, 0.0], "range": [0.0, 0.0, 0.0], "range_without_RPBE": [0.0, 0.0, 0.0]}}}, "in_rev-vdW-DF2": {"apart": {"Ir(CH2CHCHCH2)(Cp)*": "Ir to 3 Ir; C to 1 Ir (×3)", "H*": "H to 2 Ir"}, "along_the_path": {"before": {"eV_against_the_top_on_the_structures_mesh": -0.89, "parting_C7–H8_Å": 1.1, "bonded": "Ir to 3 Ir; C to 1 Ir (×3)"}, "top": {"eV_against_the_top_on_the_structures_mesh": 0.0, "parting_C7–H8_Å": 1.19, "bonded": "Ir to 2 Ir; C to 1 Ir (×3)"}, "after": {"eV_against_the_top_on_the_structures_mesh": -0.69, "parting_C7–H8_Å": 2.33, "bonded": "Ir to 3 Ir; C to 1 Ir (×3); H to 1 Ir"}}, "at_the_top": {"bonds_to_the_slab_Å": {"Ir1–Ir(s)": [2.59, 2.71], "C2–Ir(s)": [2.15], "C5–Ir(s)": [2.22], "C7–Ir(s)": [2.13]}, "own_bonds_Å": {"C2–C5": 1.43, "Ir1–C7": 2.27, "C5–C7": 1.5, "C7–H8": 1.19, "Ir1–C9": 2.1, "C7–C9": 1.47, "Ir1–C12": 2.25, "Ir1–C14": 2.21, "C12–C14": 1.44, "Ir1–C16": 2.22, "C14–C16": 1.44, "Ir1–C18": 2.32, "C16–C18": 1.44, "Ir1–C20": 2.34, "C12–C20": 1.43, "C18–C20": 1.43}, "bader_charge_e": -0.02, "bader_charges_e": {"Ir1": 0.37, "C2": -0.11, "C5": -0.08, "C7": -0.23, "C9": -0.09, "C12": -0.09, "C14": -0.1, "C16": -0.11, "C18": -0.09, "C20": -0.08}, "work_function_eV": {"the_layer_alone": 4.24, "with_it": 3.76}, "wavenumbers_cm-1": "57i 51 63 75 104 114 126 137 204 230 259 284 338 342 403 471 502 512 548 560 735 771 788 791 803 809 814 823 831 880 890 898 918 978 985 995 1038 1042 1046 1046 1097 1125 1179 1223 1244 1325 1335 1339 1393 1404 1412 1429 1946 2984 2992 3026 3058 3100 3109 3114 3132 3149 3155", "to_the_nearest_spectators_Å": ["H3–H(l) 2.13", "C16–H(l) 3.23", "H19–H(l) 3.29"], "structure_Å": "Ir1 0.00 0.00 2.11; C2 -0.26 3.69 2.13; H3 -0.30 4.65 2.65; H4 -1.05 2.98 2.37; C5 1.03 3.18 1.78; H6 1.90 3.84 1.90; C7 1.38 1.74 1.64; H8 2.14 1.62 0.72; C9 1.88 0.78 2.64; H10 1.92 1.14 3.67; H11 2.73 0.16 2.34; C12 -0.72 -0.17 4.23; H13 -0.11 0.15 5.07; C14 -0.68 -1.47 3.61; H15 -0.07 -2.31 3.93; C16 -1.63 -1.44 2.53; H17 -1.87 -2.26 1.85; C18 -2.28 -0.16 2.52; H19 -3.04 0.15 1.80; C20 -1.72 0.62 3.57; H21 -1.99 1.64 3.82; Ir(s) 0.89 -1.37 -0.05; Ir(s) 0.35 1.23 -0.15; Ir(s) -0.07 3.91 -0.01; H(l) -2.12 5.58 2.08; H(l) -4.65 -2.59 2.55; H(l) -5.92 1.58 2.49"}}, "notes": ["The two faces' tops are bound in unlike ways, so their difference includes a change of path."], "run_times": ["a search for a fragment's layers with the learned potential PET-MAD (220 atoms): 7,544 s on 16 vCPUs (AMD EPYC).", "anneals by molecular dynamics, and relaxations with a learned potential, and not DFT (150 atoms): 92 s on one shared H100.", "relaxations with a learned potential, and not DFT (150 atoms): 2 s on one shared H100.", "rev-vdW-DF2 relaxation of a slab in our DFT code, 4 runs (150 atoms): 554 to 1,380 s each on 16 vCPUs (AMD EPYC).", "rev-vdW-DF2 single point on a slab in our DFT code, with a search for lower electronic states, 3 runs (150 to 171 atoms): 99 to 1,007 s each on 16 vCPUs (AMD EPYC, Intel Xeon).", "a search for a fragment's poses with the learned potential PET-MAD (141 atoms): 1,799 s on 16 vCPUs (AMD EPYC).", "a search for a step's saddles with the learned potential PET-MAD, 3 runs (141 to 171 atoms): 794 to 4,363 s each on 16 vCPUs (AMD EPYC, Intel Xeon).", "a search for a fragment's poses among spectators with the learned potential PET-MAD (171 atoms): 3,075 s on 16 vCPUs (Intel Xeon).", "rev-vdW-DF2 search for a saddle and its ends in our DFT code, with the learned potential PET-MAD choosing the steps (171 atoms): 4,963 s on 16 vCPUs (Intel Xeon).", "r²SCAN+rVV10 single point on a slab in our DFT code, with a search for lower electronic states, 2 runs (150 to 171 atoms): 309 to 974 s each on 16 vCPUs (AMD EPYC, Intel Xeon).", "optB88-vdW single point on a slab in our DFT code, with a search for lower electronic states, 2 runs (150 to 171 atoms): 197 to 432 s each on 16 vCPUs (AMD EPYC, Intel Xeon).", "RPBE single point on a slab in our DFT code, with a search for lower electronic states, 2 runs (150 to 171 atoms): 97 to 123 s each on 16 vCPUs (AMD EPYC).", "rev-vdW-DF2 force constants of an adsorbate by finite differences in our DFT code, 4 runs (171 atoms): 1,442 to 2,259 s each on 16 vCPUs (AMD EPYC, Intel Xeon)."]}